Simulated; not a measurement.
{"material": "amorphous Ni₅₀Y₅₀", "nominal_atomic_percent": {"Ni": 50.0, "Y": 50.0}, "how_its_cells_were_made": "The learned potential PET-MAD-S 1.6 cooled 6 melts of about 100 atoms (starting temperature 1600 to 1900 K) at 13 to 15 K/ps, with its pressure corrected to DFT's, to 45% of their starting temperature, and then to 300 K in a few ps. VASP, in r²SCAN at one k-point, without spin, then relaxed each glass's atoms and volume at 0 K. So fast a quench leaves more disorder than a real glass has, and the composition may really crystallise or unmix.", "cell": "Number 4 of 6. One cell's values scatter about the glass's.", "atoms_in_the_cell": {"Ni": 50, "Y": 50}, "structure": {"method": "A learned potential's quench, relaxed in r²SCAN by VASP.", "cubic_cell_side_angstrom": 12.646, "positions_angstrom": {"Ni": [[6.08, 6.77, 0.64], [8.69, 5.08, 6.75], [1.67, 5.46, 5.48], [9.13, 9.35, 9.65], [7.75, 9.56, 5.77], [2.34, 6.75, 10.74], [1.4, 7.71, 6.84], [9.61, 6.98, 10.22], [1.81, 2.5, 2.29], [11.6, 7.3, 0.88], [9.27, 10.26, 7.55], [0.75, 11.07, 0.84], [10.19, 5.43, 8.58], [3.74, 2.53, 10.89], [9.92, 0.83, 3.68], [3.85, 3.0, 0.88], [2.46, 10.56, 11.93], [5.08, 12.63, 1.51], [1.49, 3.04, 4.62], [5.01, 11.56, 12.05], [8.2, 2.29, 10.45], [3.66, 6.78, 6.15], [11.09, 11.73, 4.56], [9.29, 4.57, 10.8], [7.84, 5.65, 3.18], [11.79, 0.89, 8.8], [6.18, 10.64, 1.99], [5.73, 8.34, 6.14], [0.17, 1.27, 0.59], [4.14, 4.12, 9.2], [12.29, 7.71, 5.2], [1.0, 11.96, 8.33], [10.16, 4.96, 2.97], [7.23, 4.87, 12.07], [12.03, 3.67, 8.68], [10.3, 9.71, 5.54], [11.58, 10.56, 8.99], [1.1, 3.34, 6.88], [10.95, 11.88, 7.13], [7.35, 8.78, 1.04], [9.72, 9.23, 1.2], [5.23, 12.21, 7.11], [5.95, 1.27, 5.6], [3.83, 7.17, 1.64], [6.68, 12.54, 10.43], [5.77, 3.32, 4.49], [8.7, 0.81, 12.18], [2.67, 10.94, 4.59], [11.4, 4.68, 0.69], [7.02, 3.24, 6.65]], "Y": [[1.49, 7.9, 0.37], [7.04, 4.68, 9.23], [8.13, 7.58, 7.66], [3.2, 4.85, 3.24], [4.52, 8.88, 11.82], [5.94, 7.98, 3.19], [10.64, 12.33, 1.17], [9.04, 3.19, 0.8], [8.66, 10.35, 3.31], [9.54, 7.23, 4.48], [1.52, 9.11, 9.56], [0.36, 10.35, 6.15], [0.01, 5.94, 2.99], [2.74, 0.38, 6.43], [7.75, 10.95, 12.33], [3.8, 3.76, 6.51], [1.37, 3.89, 0.02], [11.87, 5.83, 10.89], [8.7, 3.3, 4.54], [4.35, 5.25, 11.77], [2.75, 0.66, 0.17], [3.38, 10.4, 1.97], [0.84, 12.55, 3.19], [2.45, 8.05, 4.22], [9.1, 6.49, 0.81], [5.98, 1.82, 12.1], [11.0, 9.2, 11.56], [5.92, 1.66, 8.58], [6.26, 5.73, 5.52], [11.29, 8.08, 7.97], [9.47, 12.27, 9.63], [12.0, 1.41, 6.07], [11.61, 5.01, 6.13], [3.69, 11.93, 9.71], [11.17, 2.41, 11.18], [4.02, 1.52, 3.45], [6.61, 10.42, 8.59], [1.62, 2.17, 9.31], [1.57, 5.55, 8.43], [11.97, 9.46, 2.81], [6.05, 4.31, 1.93], [4.52, 7.03, 8.64], [7.33, 0.81, 2.6], [9.54, 2.77, 8.16], [7.38, 7.68, 11.03], [5.52, 11.14, 4.65], [11.82, 2.77, 2.79], [0.18, 12.05, 10.97], [8.46, 12.54, 6.05], [3.57, 9.72, 6.93]]}}, "density": {"method": "The volume that VASP's r²SCAN gave after the learned potential's quench.", "known_error": "Against 31 measured amorphous metals it was 3% high on average, and its root-mean-square error in a change was 9%.", "g_per_cm3": 6.06}, "resistivity": {"method": "Calculated by the Kubo–Greenwood formula, in r²SCAN without spin, by our plane-wave PAW DFT code, at 500 eV on a shifted 3×3×3 mesh. The formula's delta function is broadened to a half-width of 0.1 eV at 1/e of its height. The conductivity is averaged over the axes. The structure is VASP's relaxed one, with no thermal motion, so the temperature enters only by the Fermi function. Spin–orbit coupling, localisation beyond the cell, and a real sample's impurities, voids and surfaces are left out.", "known_error": "It narrowly missed our bar on 93 measured amorphous metals with under 40% of Mn, Fe and Co. It was about 10% low on average, and the root-mean-square error of the logarithm was 26% (32% among films), against 53% for one constant. By a split made afterwards, the 71 that are based on transition metals give 21% against 28%, with 83% of clearly different pairs in the right order, where our bar is 85%. All ten that measure over 300 µΩ cm came out at 0.4 to 0.7 of that. Only one of the 93 held nitrogen, and none was a boride or phosphide of an early transition metal.", "at_300_k_microohm_cm": 198.0, "at_other_broadenings_microohm_cm": {"0.05 eV": 210.0, "0.2 eV": 188.0, "0.4 eV": 188.0}, "notes_on_the_results": {"cautions": ["Among the checked alloys that were calculated at 100 to 200 µΩ cm, one constant did as well as this method (22%), so a small difference from another such alloy may not be real."]}}, "density_of_states": {"method": "Our sums over the same levels, in r²SCAN without spin, by our plane-wave PAW DFT code, each broadened by exp(−x²/s²) with s = 0.15 eV, and counting both spins.", "known_error": "It wasn't checked against measurements. A measured Sommerfeld coefficient is larger than the bare one, by the electrons' coupling to vibrations and spins.", "at_the_fermi_level_per_ev_and_atom": 0.76}, "run_times": ["r²SCAN ground state and Kubo–Greenwood sums in our DFT code (100 atoms): 437 s on 16 vCPUs (AMD EPYC)."]}